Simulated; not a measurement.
{"fragment": "acac", "formula": "C5H7O2", "abbreviations": {"acac": "acetylacetonate, C5H7O2"}, "face": "Rh(211)", "about": "Part of a network of reactions for the thermal atomic layer deposition of Rh on itself. The slab was cut from the crystal at rev-vdW-DF2's lattice (a = 3.811 Å), and is 8.4 Å thick, with its lowest 50% of atoms held. It has (111) terraces three atoms wide, between (100) steps. In rev-vdW-DF2's tests of this slab with Cl, CO and an adatom, a finer k-mesh than the energies' moved an energy of adsorption by up to 0.02 eV (1.3%), a wider cell (where the site was the same) by 0.006 eV (0.4%), and more held layers by 0.03 eV (1.7%), where the percentages are of those energies' mean size. The clean slab has no moment in rev-vdW-DF2, but r²SCAN+rVV10 has a magnetic state that is 2 meV an atom lower, which isn't used.", "method": "Plane-wave PAW DFT. rev-vdW-DF2 made the structures and vibrations, from starts that learned potentials proposed, and r²SCAN+rVV10, optB88-vdW and RPBE are single points on those structures. optB88-vdW is close kin to rev-vdW-DF2, so their agreement shows little, and RPBE has no dispersion, so it binds large fragments too weakly. A star marks what is adsorbed. Each fragment is alone in its cell on a clean face, where a film that grows is crowded and rough. Energies are electronic, with no zero-point energy unless they say so. The slab is Rh72, with its lowest 36 atoms held, in a cell of 1.07 nm² by 25 Å, with a dipole correction. Its k-mesh is 2×2 shifted for structures and 3×3 for energies, which are extrapolated from a Gaussian smearing of 0.2 eV. Each energy had a search for lower electronic states. rev-vdW-DF2's also tested for a magnet, and the other methods have spin only where it found one. Free molecules and solids were relaxed in rev-vdW-DF2 too, in cells and meshes of their own, and each method has one cutoff for them and the slab. Atoms count as bonded within 1.22 times the sum of their covalent radii plus 0.1 Å, and hollows of different stacking aren't told apart. Wavenumbers are with the slab held still, so by the reduced mass the stretch of a bond to one of its atoms is too low, by up to about half where that atom is much the lighter.", "search": "The learned potential PET-MAD relaxed 112 starts, which were made by docking it at random sites. It then tried 96 changes to the lowest. Another learned potential relaxed 144 more starts. DFT relaxed 5 of the proposed structures.", "known_errors": ["Against 9 binding energies of H, O and small molecules on Ru, Rh and Ir, derived from measurements, the mean absolute error was 0.33 eV (29% of the mean size) in rev-vdW-DF2, 0.49 (43%) in r²SCAN+rVV10, 0.33 (29%) in optB88-vdW and 0.29 (25%) in RPBE. In rev-vdW-DF2, all of them were too strong. RPBE's error is mostly that of NH₃ and two alkanes, which it binds too weakly or not at all. In rev-vdW-DF2, 7 differences between them of over 0.2 eV (0.61 on average) were 25% off, and 100% had the right sign. So rev-vdW-DF2 missed our pass mark (0.2 eV and 25%, with differences under 50% off and 85% right in sign). Trends between faces are barely tested. No measured case had a halogen, a precursor or a large ligand, or was on Mo or a compound.", "A random 75 early fragments were searched again, about three times as hard and from another seed. In rev-vdW-DF2 that found a state over 0.1 eV lower (3% of a mean formation energy) in 6 of them, by at most 0.8 eV. The larger ones among them had had about 50 to 65 starts on PET-MAD, where later ones have 112."], "formation_energy_eV": {"reaction": "5 CH4(g) + 2 H2O(g) → acac* + 8.5 H2(g)", "rev-vdW-DF2": 3.6, "r²SCAN+rVV10": 3.93, "optB88-vdW": 3.45, "RPBE": 5.84, "range": "2.39 eV, 57% of their mean size (0.48 eV without RPBE)", "signs": "agree"}, "in_rev-vdW-DF2": {"bonded": "O to 1 Rh (×2); C to 1 Rh (×2)", "bonds_to_the_slab_Å": {"O6–Rh(s)": [2.09], "C7–Rh(s)": [2.15], "C9–Rh(s)": [2.21], "O14–Rh(s)": [2.02]}, "own_bonds_Å": {"C1–C5": 1.51, "C5–O6": 1.29, "C5–C7": 1.45, "C7–C9": 1.46, "C9–C10": 1.5, "C9–O14": 1.33}, "bader_charge_e": -0.56, "bader_charges_e": {"C1": 0.01, "C5": 0.75, "O6": -1.07, "C7": -0.12, "C9": 0.6, "C10": 0.02, "O14": -1.0}, "work_function_eV": {"clean": 5.15, "with_it": 4.74}, "d_band_centre_of_the_bonded_atoms_when_clean_eV": -1.59, "largest_move_of_a_slab_atom_Å": 0.09, "wavenumbers_cm-1": "42 66 82 95 141 151 174 206 292 302 318 377 391 475 529 571 593 791 857 905 962 982 985 988 1137 1209 1262 1330 1338 1344 1390 1409 1415 1418 1426 2912 2930 2967 3000 3041 3049 3050", "poses_and_their_eV_above_it_on_the_structures_mesh": [["O to 1 Rh (×2); C to 1 Rh (×2)", 0.0], ["C to 1 Rh (×3); O to 1 Rh (×2)", 0.0], ["O to 1 Rh (×2); C to 1 Rh (×2)", 0.03], ["O to 1 Rh; C to 1 Rh (×2); O to 2 Rh", 0.3]], "structure_Å": "C1 0.00 0.00 2.79; H2 0.05 -0.01 3.89; H3 -0.03 -1.04 2.44; H4 -0.92 0.52 2.50; C5 1.21 0.73 2.28; O6 1.12 2.01 2.10; C7 2.43 -0.03 2.12; H8 2.34 -1.10 2.34; C9 3.79 0.45 1.96; C10 4.25 1.83 2.32; H11 3.43 2.56 2.23; H12 5.09 2.13 1.68; H13 4.60 1.81 3.37; O14 4.75 -0.48 1.90; Rh(s) 0.67 2.06 0.06; Rh(s) 2.74 0.31 0.02; Rh(s) 4.83 -1.33 0.08"}, "run_times": ["a search for a fragment's poses with the learned potential PET-MAD (86 atoms): 1,027 s on 16 vCPUs (Intel Xeon).", "relaxations with a learned potential, and not DFT (86 atoms): 21 s on one shared H100.", "rev-vdW-DF2 relaxation of a slab, 6 runs (72 to 86 atoms): 34 to 498 s each on 16 vCPUs (AMD EPYC, Intel Xeon).", "rev-vdW-DF2 single point on a slab, with a search for lower electronic states, 4 runs (72 to 86 atoms): 25 to 1,002 s each on 16 vCPUs (AMD EPYC, Intel Xeon).", "r²SCAN+rVV10 single point on a slab, with a search for lower electronic states, 2 runs (72 to 86 atoms): 122 to 282 s each on 16 vCPUs (AMD EPYC, Intel Xeon).", "optB88-vdW single point on a slab, with a search for lower electronic states, 2 runs (72 to 86 atoms): 38 to 73 s each on 16 vCPUs (AMD EPYC, Intel Xeon).", "RPBE single point on a slab, with a search for lower electronic states, 2 runs (72 to 86 atoms): 29 to 116 s each on 16 vCPUs (AMD EPYC, Intel Xeon).", "rev-vdW-DF2 force constants of an adsorbate by finite differences in the DFT code, 3 runs (86 atoms): 415 to 724 s each on 16 vCPUs (AMD EPYC, Intel Xeon)."]}